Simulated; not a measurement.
{"formula": "Ca5Ag4Au", "space_group": "P4/mmm", "property": "optical response and colour of a metal", "method": {"name": "r²SCAN", "program": "dft", "known_error": "In our tests on 21 metals, its reflectance near 633 nm missed the measured one by 4 percentage points in the median, but by 19 to 28 in copper, TiN and AuAl₂, and in an earlier test by 38 in VN."}, "notes": ["The spectrum is that of independent particles, without local fields or spin–orbit coupling. The free electrons' damping isn't calculated, but taken as 0.1 eV. The transitions between bands are smeared by 0.1 eV, and their lifetimes, which would smooth peaks and dips, are left out.", "A reflectance is a flat surface's at normal incidence, and the colour is that of its mirror reflection in daylight. They and ε are means over polarisations. The film is free-standing and has that mean ε, and the sunlight is AM1.5G. The sphere is far smaller than the wavelength, and a value for a range is a mean over photon energy. The dip is the lowest clear local minimum from 390 to 750 nm, and its place is only rough.", "r²SCAN puts the filled d bands of Ag too high, so any transitions from them begin too low, in a true metal by some tenths of an eV.", "The lowest plasmon is taken as the first energy at which ε₁ rises through zero with an ε₂ under 2, or under 5 if that zero is sharp. The strongest peak of energy loss can lie far higher. Over 8 eV ε₁ often grazes zero, so the plasmon can be many eV wide, and another zero could have counted. Its energy hasn't been tested against measurement."], "values": {"unscreened_plasma_energy_of_free_electrons_eV": 6.18, "polarisation_of_plasmon_and_onset": "none, as they are those of the mean ε", "lowest_plasmon_eV": 10.26, "interband_onset_eV": null, "reflectance_percent": {"450 nm": 51, "550 nm": 63, "633 nm": 68, "650 nm": 66}, "permittivity_at_633_nm": {"ε1": -9.1, "ε2": 8.4}, "dip_in_reflectance": {"wavelength_nm": 710, "reflectance_percent": 61}, "interband_ε2": {"0.5 eV": 6.0, "0.75 eV": 2.9, "1 eV": 3.3, "1.25 eV": 4.1, "1.5 eV": 6.4, "2 eV": 7.1, "3 eV": 3.9, "5 eV": 3.1}, "plasmonic_quality_−ε1/ε2_at_633_nm": 1.1, "colour_CIELAB": {"L*": 83, "a*": 2, "b*": 11, "C*": 11}, "sunlight_absorbed_by_an_opaque_piece_percent": 29, "daylight_through_a_10_nm_film_percent": 52, "width_of_hyperbolic_range_eV": 0.0, "absorption_of_a_small_sphere_in_water_um2_per_um3": {"400 to 700 nm": 46, "700 to 1350 nm": 7.4}, "mean_interband_ε2_from_800_to_2500_nm": 4.1}, "structure": {"cell": {"a": 3.672, "c": 18.323}, "sites": [["Ca", "1a", 0, 0, 0], ["Ca", "2g", 0, 0, 0.2016], ["Ca", "2g", 0, 0, 0.405], ["Ag", "2h", 0.5, 0.5, 0.1009], ["Ag", "2h", 0.5, 0.5, 0.3019], ["Au", "1d", 0.5, 0.5, 0.5]], "relaxed_in": "r²SCAN", "starting_structure": "a calculated one from the Alexandria database"}, "ground_state": {"method": "r²SCAN", "program": "dft", "energy_above_hull_meV_per_atom": 31, "magnetic_order": "none"}, "notes_on_the_results": {"notes": ["The free electrons' plasma energy is 6.18 eV (6.2 across c and 6.3 along c). The mean ε₁ first rises through zero at 3.96 eV, but with an ε₂ of 2.5 that is too damped to count as a plasmon. With such a loss a zero counts only if its width is under a fifth of its energy, and this one's width is 1.22 eV. The lowest zero that is sharp, or has little loss, is the plasmon at 10.26 eV.", "Up to 8 eV, the mean ε₂ of the transitions between bands has local peaks of 9.6 at 1.8 eV and 4.7 at 4.6 eV. It is already over 1 at 0.3 eV, the lowest energy that is looked at, so no onset is given. A clear window, in which it stays under 1 just above the plasmon, is looked for only where the plasmon lies under 5 eV.", "At 633 nm, depending on the polarisation, it reflects 70% across c and 65% along c, a contrast of 5 points.", "Between 0.5 and 5 eV, a small sphere of it in water absorbs with its most prominent peak at 3.52 eV, where its cross-section for each volume is 83 μm² per μm³ and ε is −1.5 + 3.1i. The sphere's plasmon needs ε₁ near −3.5 and a small ε₂.", "From 6.13 eV to 6.29 eV, ε₁ is negative for one polarisation and positive for another, and that is the widest of several such stretches. But to count as hyperbolic it has to be larger in size than ε₂ in both, and no such range is 0.05 eV wide. Within that stretch it comes nearest at 6.24 eV, where ε is 0.20 + 3.8i across c and −0.19 + 3.4i along c."]}, "run_times": {"this_property": ["r²SCAN single point with independent-particle optics (10 atoms, 288 k-points, 170 bands, k·p interpolation between the k-points): 2.7 min on 4 vCPUs (AMD EPYC)."]}}